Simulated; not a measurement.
{"formula": "CdZnTe2", "space_group": "P3m1", "property": "piezoelectric response", "method": {"name": "r²SCAN+rVV10, from the Berry phases and stresses of strained cells, the Born charges and the vibrations at Γ, at 0 K, with the response to a field in r²SCAN", "program": "dft", "known_error": "In our tests of r²SCAN on three crystals like wurtzite, d₃₃ was 2 to 20% from the measured one, and a soft crystal's coefficients, or those whose electrons' and atoms' parts largely cancel, can be much further off."}, "notes": ["The coefficients are the independent ones of one domain, in Voigt's notation, with x along a and y in the plane of a and b. e is for a held strain, and d for a free crystal.", "The values leave out spin–orbit coupling.", "The remaining notes are on the crystal's structure and ground state.", "The gap in r²SCAN+rVV10 is typically 20 to 30% too narrow, by our tests.", "With spin–orbit coupling a gap in r²SCAN+rVV10 is usually too narrow, so it needn't be nearer the real one than the gap without."], "structure": {"cell": {"a": 4.434, "c": 7.355}, "sites": [["Cd", "1a", 0, 0, 0], ["Zn", "1b", "1/3", "2/3", 0.4924], ["Te", "1a", 0, 0, 0.3819], ["Te", "1b", "1/3", "2/3", 0.8508]], "relaxed_in": "r²SCAN+rVV10", "starting_structure": "a calculated one from the Alexandria database"}, "values": {"largest_longitudinal_e_C_per_m2": 0.17, "largest_longitudinal_d_pC_per_N": 5.0, "largest_shear_d_pC_per_N": 9.6, "size_of_hydrostatic_d_pC_per_N": 0.8, "largest_longitudinal_g_mV_m_per_N": 54.6, "largest_thickness_coupling_k2_percent": 0.5, "largest_shear_thickness_coupling_k2_percent": 1.6, "largest_clamped_film_e31f_C_per_m2": 0.23, "largest_harvesting_figure_GPa": 0.6, "e_C_per_m2": {"e15": -0.05, "e22": 0.15, "e31": -0.05, "e33": 0.0}, "d_pC_per_N": {"d15": -3.2, "d22": 4.5, "d31": -0.7, "d33": 0.5}, "elastic_constants_GPa": {"C11": 68.5, "C12": 35.3, "C13": 29.3, "C33": 89.8, "C44": 14.3, "C14": 0.3}}, "ground_state": {"method": "r²SCAN+rVV10", "program": "dft", "energy_above_hull_meV_per_atom": 25, "magnetic_order": "none"}, "notes_on_the_results": {"notes": ["The longitudinal e is largest in size along (x, y, z) = (0.00, −0.96, 0.27), at −0.17 C/m². Of that, +0.20 comes from the electrons with the atoms held, and −0.37 from the atoms' shifts, to which the vibration at 150 cm⁻¹ (51% Te and 48% Cd, by kinetic energy) gives −0.33.", "A plate's most nearly longitudinal thickness vibration has a coupling k² of up to 0.5%, with the plate's normal along (x, y, z) = (0.00, −0.96, 0.29). Along it, the static permittivity with the cell held is 10.1, and the stiffness against stretching is 67 GPa. A shear thickness vibration's k² is up to 1.6%, with the normal along a. Its motion is along (x, y, z) = (0.00, 0.99, 0.14), with an e of 0.16 C/m² in size and a stiffness at zero field of 16.7 GPa. The static permittivity along that normal is 10.1.", "In a film that its substrate holds in the plane, the transverse coefficient e₃₁,f, which is the charge on its faces for a stretch in the plane, is up to 0.23 C/m² in size, with the film's normal along (x, y, z) = (0.00, −1.00, 0.07). With that normal, e₃₁,f is +0.23 C/m² for a stretch along (x, y, z) = (1.00, 0.00, 0.00), against +0.08 for one across that. Of the +0.23, +0.09 comes from the electrons with the atoms held, and +0.14 from the atoms' shifts, to which the vibration at 150 cm⁻¹ (51% Te and 48% Cd, by kinetic energy) gives +0.43. The harvesting figure e₃₁,f²/ε is up to 0.6 GPa, with the normal along (x, y, z) = (0.00, −1.00, 0.07), where the film's relative permittivity is 10.2.", "In size, the largest longitudinal d is 5.0 pC/N, along (x, y, z) = (0.00, −0.97, 0.24). The largest voltage coefficient g of a plate with electrodes on its faces, which is d over the free crystal's permittivity, both along its normal, is 54.6 mV m/N, along (x, y, z) = (0.00, −0.97, 0.23). The largest shear coefficient of any cut is 9.6 pC/N in size, with the field along a, and the shear in a plane that contains the field. The hydrostatic coefficient, which is the polarisation that an equal pressure on all sides gives, is 0.8 pC/N in size. For a field along the polar axis, in whichever sense gives the larger result, the least of the three principal strain coefficients is −0.5 pC/N. That is no further from zero than its error of 0.8 pC/N, so its sign isn't settled.", "The remaining notes are on the crystal's structure and ground state.", "Another structure of this formula, one from the Materials Project in space group I-42d, lies 22 meV per atom below the crystal."]}, "run_times": {"this_property": ["r²SCAN+rVV10 finite-difference Γ-point phonons with their ground state (4 atoms, 240 k-points): 27 s on 16 vCPUs (AMD EPYC).", "r²SCAN DFPT permittivity and Born charges with their ground state (4 atoms, 240 k-points, 756-point k-mesh for the density and further k-points of its own for the field's response): 84 s on 4 vCPUs (AMD EPYC).", "r²SCAN+rVV10 single point with Berry-phase polarisation, 5 runs (4 atoms, 320 k-points): 24 to 45 s each on 4 vCPUs (AMD EPYC), summing to 3.2 min.", "Together these used 26 vCPU-minutes."]}}